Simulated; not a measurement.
{"formula": "LaPt2Zn3", "space_group": "C2/m", "property": "orbital make-up of the electronic states", "method": {"name": "r²SCAN, with Löwdin's projections of the states", "program": "our DFT code", "known_error": "In our tests on 61 crystals, our DFT code and VASP agreed within 0.05 eV on a centre and 1 point on a share nine times in ten, but another choice of orbitals often changes a share by 10 to 60% of itself, and typically moves a centre by 0.1 eV, or by 0.3 for an early metal's d and 0.7 for a metal's p."}, "notes": ["Our DFT code projects the states on free atoms' orbitals, made orthogonal by Löwdin's method, and our own script averages over energy, so counts and shares are approximate.", "A shell's centre is the mean energy of the middle 80% of its filled states, over all its element's atoms, and its marks are the means around their 10% and 90% points. Its count includes its share of the bonds, so a formally empty shell has one too.", "In our tests against measurement (in arXiv:1505.05245 and arXiv:2007.11150), r²SCAN put the d states of Zn and Cd 1.6 to 3.2 eV too high.", "Energies are from the Fermi level, and states are counted down to −12 eV, or −17 for La 5d and Zn 3d. A shell may have gaps between its marks, so its centre is a mean and needn't be a level. Weight in a distant band can pull a mark far out, and the centre too.", "Densities of states are of both spins, and are converged to about 5%, except beside narrow peaks and in dips. Those at the Fermi level are averaged over about 0.1 eV, so beside a steep edge they take in its tail.", "The d shell of La is wide enough to take in part of the neighbours' states, so its weight in the filled states and at the Fermi level can be too high.", "The f shell of La is empty in the free atom, so its count is mixed in from other states, and its weight in the filled states and at the Fermi level depends much on the projection.", "These states are calculated without spin–orbit coupling, which would split Pt 5d."], "caution": "Some of these results are doubtful; see the notes after them.", "values": {"filled_shells": {"La 5d": {"electrons_per_atom": 2.2, "centre_eV": -2.68, "lower_mark_eV": -5.8, "upper_mark_eV": -0.4}, "La 4f": {"electrons_per_atom": 0.2, "centre_eV": -2.14, "lower_mark_eV": -4.5, "upper_mark_eV": -0.2}, "Pt 5d": {"electrons_per_atom": 9.2, "centre_eV": -3.42, "lower_mark_eV": -5.2, "upper_mark_eV": -2.1}, "Zn 3d": {"electrons_per_atom": 10.0, "centre_eV": -7.49, "lower_mark_eV": -8.0, "upper_mark_eV": -6.9}}, "states_at_the_fermi_level_per_eV_per_atom": 0.4, "mean_states_per_eV_per_atom_in_ranges_from_the_fermi_level": {"−1.5 to 0 eV": 0.37, "−0.3 to 0 eV": 0.42, "0 to 0.3 eV": 0.38, "0 to 1.5 eV": 0.51}, "shares_at_the_fermi_level_percent": {"La 5d": 26, "Pt 5d": 15, "La 4f": 4, "Zn 3d": 1, "the rest": 54}, "states_at_the_fermi_level_per_eV_per_atom_of_its_element": {"La 5d": 0.63, "La 4f": 0.093, "Pt 5d": 0.19, "Zn 3d": 0.007}}, "structure": {"cell": {"a": 15.848, "b": 4.11, "c": 7.829, "beta": 117.44}, "sites": [["La", "4i", 0.146, 0, 0.0572], ["Pt", "4i", 0.2004, 0, 0.6905], ["Pt", "4i", 0.4834, 0, 0.8189], ["Zn", "4i", 0.0382, 0, 0.3837], ["Zn", "4i", 0.3131, 0, 0.5399], ["Zn", "4i", 0.4048, 0, 0.3331]], "relaxed_in": "r²SCAN", "starting_structure": "a calculated one from the Alexandria database"}, "ground_state": {"method": "r²SCAN", "program": "our DFT code", "energy_above_hull_meV_per_atom": 59, "magnetic_order": "none"}, "notes_on_the_results": {"notes": ["Within 1.5 eV of the Fermi level the density of states, per eV and atom and averaged over about 0.1 eV, is highest (0.64) at +1.00 eV. Within 1.5 eV of the Fermi level it is lowest (0.31) at the lower end of that range.", "The rest of the states lies in shells that aren't named, such as most elements' outer s, or in no orbital, as between the atoms. At the Fermi level it is so large that the named shells are a poor description. Most metals' empty p shells aren't projected on, so their neighbours' counts and shares take in part of that weight.", "The remaining notes are on the crystal's structure and ground state.", "Another structure of this formula, one built by analogy with a form of LaNi₂Zn₃, in space group P6/mmm, lies 30 meV per atom below the crystal."]}, "run_times": {"this_property": ["Our DFT code, r²SCAN single point with density of states (12 atoms, 405 k-points, 2,890-point k-mesh for the density of states): 56 s on 16 vCPUs (AMD EPYC)."]}}